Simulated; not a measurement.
{"title": "Next cycle's ligand exchange, on α-cristobalite SiO₂(101) with 4.9 single silanols per nm²: first ZrCl₄ binds at O–H and loses Cl as HCl; then H₂O replaces the grafted group's Cl with OH, releasing HCl (three times); and in this step SiCl₄ binds at the grafted group's O–H and loses Cl as HCl", "sort": "next cycle's ligand exchange", "process": "Steps of this sort occur in a precursor's half-cycle of atomic layer deposition. These molecules and this surface are one of many combinations that were calculated for comparison, and need not be a working process.", "equation": "Zr–O–H* + SiCl₄ → Zr–O–SiCl₃* + HCl", "notation": "A star marks what is bound to the surface. The atoms before a grafted atom count the surface's hydrogens that its ligands have taken, and it may be bonded to more.", "surface": "α-cristobalite SiO₂(101) with 4.9 single silanols per nm², carrying the product of O–H* + ZrCl₄ → O–ZrCl₃* + HCl, and then of O–ZrCl₃* + H₂O → O–ZrCl₂(OH)* + HCl, and then of O–ZrCl₂(OH)* + H₂O → O–ZrCl(OH)₂* + HCl, and then of O–ZrCl(OH)₂* + H₂O → O–Zr(OH)₃* + HCl. Its Zr atom is bonded to one O and one OH of the face's own", "molecules": ["ZrCl₄, zirconium tetrachloride", "H₂O, water", "SiCl₄, silicon tetrachloride", "HCl, hydrogen chloride"], "series": [{"series": "on α-cristobalite SiO₂(101) with 4.9 single silanols per nm²: first ZrCl₄ binds at O–H and loses Cl as HCl; then H₂O replaces the grafted group's Cl with OH, releasing HCl (three times); and in this step MCl₄ binds at the grafted group's O–H and loses Cl as HCl", "what_changes": "the central atom M", "here": "Si"}, {"series": "on α-cristobalite SiO₂(101) with 4.9 single silanols per nm², at a grafted M–OH: SiCl₄ binds at O–H and loses Cl as HCl", "what_changes": "the hydroxide or amide that is grafted beneath", "here": "Zr(OH)₃"}], "method": {"slab": "The slab was cut from the bulk crystal, with two sheets of tetrahedra. Its lowest layers are held at the bulk's places, and their cut bonds are capped with H. Its top was annealed with the learned potential PET-MAD-S 1.6, and r²SCAN+rVV10 then chose among several forms. The cell has r²SCAN+rVV10's own lattice constants. For this record DFT relaxed all but the 40 held atoms of the slab's 118 (ZrSi₃₂H₁₈O₆₇), in a periodic cell of 12.86 by 12.86 Å at 99° (1.63 nm²) that is 25 Å high. Any DFT that went into making the slab beforehand, as for its lattice constants, was done in our DFT code, another plane-wave PAW code.", "dft": "Plane-wave PAW DFT in VASP 6.6.1, with a cutoff of 500 eV, the Γ point alone, Gaussian smearing of 0.01 eV and a dipole correction. Each gas is one molecule in a box, at the same cutoff. The PAW datasets are VASP's Cl_h, H_GW, O_GW_new, Si and Zr_sv_GW, whose projectors are applied in real space on slabs. Structures were converged on r²SCAN+rVV10's own forces, to 0.03 eV/Å unless a doubt says otherwise, by our optimiser, in which a learned potential only chooses the next point. Each energy is then a single point from a fresh start, with its total moment held at a whole number. Where a closed shell on a slab had orbitals that polarise easily, or a narrow gap, a start with opposed moments was tried too, and a triplet if that won, if the gap was narrow or, in r²SCAN+rVV10, if one atom had filled and empty levels close together. A molecule with a small gap was tried at other total moments. Other methods began from r²SCAN+rVV10's moments, and on a slab kept an open shell's total. The lowest state is given, and that search can miss a lower one. The values in HSE06-D3(BJ), rev-vdW-DF2 and RPBE are such single points on r²SCAN+rVV10's structures, and not those methods' own minima or saddles. RPBE has no dispersion term, so can put a state that dispersion binds, as it does a large adsorbed molecule, far too high. Short launches in RPBE start each run, seed its spins, and print the charges of r²SCAN+rVV10's orbitals, which they then hold still. Their energies and forces, of which VASP can warn, aren't used.", "search": "Paths were searched with the potential PET-MAD (PET-MAD-S 1.6, learned from r²SCAN without spin), with D3(BJ) added. From 12 choices of reacting atoms it relaxed 214 poses with the bonds half made, tried to climb from 32 of them to saddles, and drove the bonds from 20 other starts, and found 8 paths, repeats included. The choices were of these sorts: at an OH bonded to one Zr, with that group's own hydrogen; at an OH bonded to one Zr, whose proton is passed on by an OH bonded to one Zr; at an OH bonded to one Zr, whose proton is passed on by an OH bonded to one Si and one Zr; at an OH bonded to one Zr, whose proton is passed on by an OH bonded to one Si. A second learned potential made 164 further searches for saddles and relaxed 200 poses of the adsorbed gas. 5 of the lowest paths were then tried in DFT. The record gives one that runs downhill from the gas if there is one, and otherwise the lowest, preferring those without side reactions. Each saddle has a negative curvature in DFT, and was followed down on both sides. A lower path, or another reaction altogether, may exist. Any barrier between the gas and the path's start wasn't searched for in DFT.", "zero_point_terms": "They are harmonic, from the vibrations of 10 atoms at and around the reacting bonds, with all the others held. Each is for r²SCAN+rVV10's own states, and needn't suit a method whose value is between others. DFT's are from central differences of 0.03 Å, which soften the turning of an X–H, so that a free H₂'s or HF's reads up to about 200i cm⁻¹. "}, "known_errors": ["This sort of step missed our check against measurements. Against 4 measured apparent activation energies, of silanes with silica's OH and of water with Al–CH₃, with zero-point terms added, r²SCAN+rVV10 was off by 0.27 eV on average (31% of their mean size), and too low in 2. On the same structures the error was 0.26 eV (30%) in HSE06-D3(BJ), 0.28 eV (33%) in rev-vdW-DF2, 0.48 eV (56%) in RPBE. Of 5 differences over 0.3 eV between those cases, r²SCAN+rVV10 had the right sign in 3, and was off by 0.45 eV (55%) on average. One reference was measured in supercritical CO₂, and one is our slope through two measured rates. No barrier of a metal precursor, or on a nitride, was checked. As a rough test of energies, one molecule's ligand exchanges in r²SCAN+rVV10 released this share of a whole cycle's measured heat, which includes the film's condensation: 72% for Al₂O₃. These checks, and any counts of repeated searches, are from calculations in our DFT code, another code. On our DFT code's structures for 81 cases, VASP's barriers and energies differed from that code's by a mean 0.016 eV in r²SCAN+rVV10 (1.4% of their mean size), by 0.009 eV or less in HSE06-D3(BJ) and RPBE (under 1%), and by 0.031 eV in rev-vdW-DF2 (3%). In the 38 quickest of 64 cases that were repeated whole, r²SCAN+rVV10's values differed by a median 0.013 eV (1%). But three of those searches ended with another path or site, and had values up to fourfold, or 1.5 eV, apart.", "In 97 random steps of this kind, searched with one potential, a second search with twice the tries found a path more than 0.1 eV lower, or one with no barrier, in 16, where barriers averaged 0.9 eV. Three slower ones hadn't ended, and neither search can find a mechanism that wasn't among its routes.", "In our DFT code, a finer k-mesh moved barriers and reaction energies by under 0.01 eV on average (under 1%), and by 0.17 eV at most.", "Energies are electronic ones, extrapolated to no smearing, with no zero-point, thermal or entropy terms and no spin–orbit coupling. They hold for this slab and coverage, and the slab's size wasn't varied for this case."], "doubts": ["Some of these results are doubtful; see the notes after them."], "reacting_bonds": {"site_and_mechanism": "at an OH bonded to one Zr, whose proton is passed on by an OH bonded to one Zr", "bonds_to_form": ["H115–Cl121", "Si119–O116", "H118–O114"], "bonds_to_break": ["O114–H115", "Si119–Cl121", "O116–H118"]}, "outcome": "Three saddles were found on the path. The path's largest rise is from intermediate 3 to the products apart.", "values": [{"quantity": "barrier", "definition": "The energy of saddle 3 less that of intermediate 3. It's the path's largest rise from a minimum to a later saddle.", "eV": {"r²SCAN+rVV10": 0.76, "HSE06-D3(BJ)": 0.77, "rev-vdW-DF2": 0.69, "RPBE": 0.64}, "agreement": "The slab's 3 methods with dispersion span 0.08 eV, or 11% of r²SCAN+rVV10's value.", "zero_point_term_to_add_eV": {"r²SCAN+rVV10": -0.16}}, {"quantity": "saddle's energy from the gas", "definition": "The energy of saddle 1 less that of the reactants apart. It's negative where the saddle lies below the gas's level.", "eV": {"r²SCAN+rVV10": -0.2, "HSE06-D3(BJ)": -0.17, "rev-vdW-DF2": -0.16, "RPBE": 0.6}, "agreement": "The slab's 3 methods with dispersion agree on the sign, and span 0.04 eV, or 20% of r²SCAN+rVV10's value. RPBE, without dispersion, has the opposite sign to r²SCAN+rVV10.", "zero_point_term_to_add_eV": {"r²SCAN+rVV10": -0.01}}, {"quantity": "reverse barrier", "definition": "The energy of saddle 1 less that of intermediate 3. It's the largest such rise on the way back from the path's end.", "eV": {"r²SCAN+rVV10": 1.5, "HSE06-D3(BJ)": 1.51, "rev-vdW-DF2": 1.34, "RPBE": 1.24}, "agreement": "The slab's 3 methods with dispersion span 0.17 eV, or 11% of r²SCAN+rVV10's value.", "zero_point_term_to_add_eV": {"r²SCAN+rVV10": -0.11}}, {"quantity": "largest rise", "definition": "Each method's own largest rise from one state to a later one, between the reactants and the products, among the states that it calculated. In r²SCAN+rVV10 it's from intermediate 3 to the products apart.", "eV": {"r²SCAN+rVV10": 1.08, "HSE06-D3(BJ)": 1.03, "rev-vdW-DF2": 0.94, "RPBE": 0.64}, "agreement": "The slab's 3 methods with dispersion span 0.14 eV, or 13% of r²SCAN+rVV10's value.", "zero_point_term_to_add_eV": {"r²SCAN+rVV10": -0.2}}, {"quantity": "adsorption energy", "definition": "The energy of the adsorbed complex less that of the reactants apart. It's negative where the gas binds, before it reacts. Only places near the reacting sites were searched.", "eV": {"r²SCAN+rVV10": -0.55, "HSE06-D3(BJ)": -0.63, "rev-vdW-DF2": -0.51, "RPBE": 0.28}, "agreement": "The slab's 3 methods with dispersion agree on the sign, and span 0.12 eV, or 22% of r²SCAN+rVV10's value. RPBE, without dispersion, has the opposite sign to r²SCAN+rVV10.", "zero_point_term_to_add_eV": {"r²SCAN+rVV10": 0.01}}, {"quantity": "reaction energy", "definition": "The energy of the products apart less that of the reactants apart. It's negative where the step releases energy. The surface after was relaxed from this path's end, and may not be in its lowest form.", "eV": {"r²SCAN+rVV10": -0.62, "HSE06-D3(BJ)": -0.65, "rev-vdW-DF2": -0.56, "RPBE": -0.18}, "agreement": "The slab's 3 methods with dispersion agree on the sign, and span 0.09 eV, or 15% of r²SCAN+rVV10's value. RPBE, without dispersion, has the same sign as r²SCAN+rVV10.", "zero_point_term_to_add_eV": {"r²SCAN+rVV10": -0.1}}, {"quantity": "reaction energy to the lowest product found", "definition": "The same equation's energy, to the lowest product of a separate search over sites and conformers, which a learned potential proposed and DFT relaxed. No path to that product was calculated. This case's series take this value. Its route or site, before it relaxed: at an OH on Zr, with the proton of a neighbour, an OH bonded to one Si, with the protons on and beside the graft free to move. It's the lower of the two in r²SCAN+rVV10, but in RPBE the product of the plain reaction energy lies lower.", "eV": {"r²SCAN+rVV10": -0.74, "HSE06-D3(BJ)": -0.7, "rev-vdW-DF2": -0.57, "RPBE": 0.43}, "agreement": "The slab's 3 methods with dispersion agree on the sign, and span 0.17 eV, or 23% of r²SCAN+rVV10's value. RPBE, without dispersion, has the opposite sign to r²SCAN+rVV10."}, {"quantity": "reaction energy before anything leaves", "definition": "The energy of the path's end less that of the reactants apart.", "eV": {"r²SCAN+rVV10": -0.96, "HSE06-D3(BJ)": -0.92, "rev-vdW-DF2": -0.83, "RPBE": -0.03}, "agreement": "The slab's 3 methods with dispersion agree on the sign, and span 0.13 eV, or 14% of r²SCAN+rVV10's value.", "zero_point_term_to_add_eV": {"r²SCAN+rVV10": -0.05}}, {"quantity": "desorption energy of what leaves", "definition": "The energy of the products apart less that of the path's end. It includes the surface's relaxation afterwards, and no barrier to it was searched for.", "eV": {"r²SCAN+rVV10": 0.34, "HSE06-D3(BJ)": 0.27, "rev-vdW-DF2": 0.28, "RPBE": -0.15}, "agreement": "The slab's 3 methods with dispersion agree on the sign, and span 0.07 eV, or 21% of r²SCAN+rVV10's value. RPBE, without dispersion, has the opposite sign to r²SCAN+rVV10.", "zero_point_term_to_add_eV": {"r²SCAN+rVV10": -0.05}}], "rate_constants": {"about": "log₁₀ of rates in s⁻¹ over one saddle at one site, by harmonic transition-state theory. Each takes its method's energies, and r²SCAN+rVV10's quantum vibrations of the atoms that the zero-point terms cover, with those under 50 cm⁻¹ raised to that. The spread is that of the methods with dispersion. It isn't the whole error, since tunnelling, other paths, anharmonic motion and the other atoms' entropy are left out. None is given where a barrier is too low for the theory, or from a molecule that the method binds by under 3kT. They haven't been checked against measurements, and aren't rates of growth or etching.", "tables": [{"of": "From the gas over saddle 1. It's for a free site and an ideal gas at 1 Torr, and holds while adsorbed molecules mostly desorb again. None is given where they would mostly fill the site.", "rates": [{"celsius": 100, "log10_per_second": {"r²SCAN+rVV10": 3.8, "HSE06-D3(BJ)": 3.4, "rev-vdW-DF2": 3.2, "RPBE": -7.0}, "spread_in_decades": 0.6}, {"celsius": 200, "log10_per_second": {"r²SCAN+rVV10": 3.4, "HSE06-D3(BJ)": 3.1, "rev-vdW-DF2": 2.9, "RPBE": -5.1}, "spread_in_decades": 0.5}, {"celsius": 300, "log10_per_second": {"r²SCAN+rVV10": 3.2, "HSE06-D3(BJ)": 2.9, "rev-vdW-DF2": 2.8, "RPBE": -3.9}, "spread_in_decades": 0.4}, {"celsius": 400, "log10_per_second": {"r²SCAN+rVV10": 3.1, "HSE06-D3(BJ)": 2.8, "rev-vdW-DF2": 2.7, "RPBE": -3.0}, "spread_in_decades": 0.4}]}, {"of": "From intermediate 3 over saddle 3. Another stretch of the step rises by more than this barrier, so the whole step can be slower.", "rates": [{"celsius": 100, "log10_per_second": {"r²SCAN+rVV10": 5.3, "HSE06-D3(BJ)": 5.1, "rev-vdW-DF2": 6.2, "RPBE": 6.9}, "spread_in_decades": 1.1}, {"celsius": 200, "log10_per_second": {"r²SCAN+rVV10": 7.2, "HSE06-D3(BJ)": 7.0, "rev-vdW-DF2": 7.9, "RPBE": 8.4}, "spread_in_decades": 0.9}, {"celsius": 300, "log10_per_second": {"r²SCAN+rVV10": 8.4, "HSE06-D3(BJ)": 8.3, "rev-vdW-DF2": 9.0, "RPBE": 9.4}, "spread_in_decades": 0.7}, {"celsius": 400, "log10_per_second": {"r²SCAN+rVV10": 9.3, "HSE06-D3(BJ)": 9.1, "rev-vdW-DF2": 9.8, "RPBE": 10.1}, "spread_in_decades": 0.7}]}, {"of": "Backwards from intermediate 3 over saddle 1. The molecule can desorb instead, so this doesn't rank gases by how readily they react.", "rates": [{"celsius": 100, "log10_per_second": {"r²SCAN+rVV10": -5.4, "HSE06-D3(BJ)": -5.5, "rev-vdW-DF2": -3.2, "RPBE": -1.9}, "spread_in_decades": 2.3}, {"celsius": 200, "log10_per_second": {"r²SCAN+rVV10": -1.2, "HSE06-D3(BJ)": -1.4, "rev-vdW-DF2": 0.5, "RPBE": 1.5}, "spread_in_decades": 1.9}, {"celsius": 300, "log10_per_second": {"r²SCAN+rVV10": 1.5, "HSE06-D3(BJ)": 1.4, "rev-vdW-DF2": 2.9, "RPBE": 3.7}, "spread_in_decades": 1.5}, {"celsius": 400, "log10_per_second": {"r²SCAN+rVV10": 3.4, "HSE06-D3(BJ)": 3.3, "rev-vdW-DF2": 4.6, "RPBE": 5.3}, "spread_in_decades": 1.3}]}]}, "notes": ["Where two minima follow each other on the path, the saddle between them wasn't located. They can differ in conformation or in bonding.", "The first search's path had its top at -0.20 eV from the reactants apart in r²SCAN+rVV10, and a saddle at which none of the step's bonds was clearly changing. So the search was repeated from another seed. That gave a path whose saddles and end reach -0.22 eV, and whose last energy, with any further reactions, is -0.45 eV. It was less sound or not clearly better, so this record gives the first. The first's last energy is -0.62 eV.", "In the search for the lowest product the protons around the graft could move. So its bridging O usually keeps an H, with a neighbouring group having lost one instead, and the graft can gain a further bond to the surface. The equation shows neither.", "HSE06-D3(BJ)'s exact exchange is on VASP's coarser grid (PRECFOCK = Fast). "], "states": {"about": "All of these are r²SCAN+rVV10's, unless a key names another method. An atom's number is its place in the cell, and a bonded neighbour is any atom within about 1.3 times the sum of the covalent radii, which at a saddle can be a mere contact. Energies count from the surface before the step, with any arriving gas far away. An imaginary wavenumber is from DFT's curvature along a direction that the optimiser's model gave, so its size is roughly a lower limit. Stiff vibrations are the harmonic ones above 1300 cm⁻¹, of the atoms around the reacting bonds alone. A slab's gap and edges are those of the whole thin slab at its k-points, surface states and underside included, so they aren't the material's own. Where a molecule has no bound empty level, its LUMO is a state of its box. The dipole is the whole cell's, and is positive where its positive end is on top. Bader's charges are from VASP's smooth valence density, in basins that critic2 found, and in tests lay up to 0.23 e from those of our DFT code (about 6% of Si's, and 10% of H's). ", "in_order": [{"state": "the surface before the step", "is": "a minimum", "lengths_Å": {"H118–O114": 2.85, "O114–H115": 0.96, "O116–H118": 0.96}, "stiff_vibrations_per_cm": [3800, 3913], "bonded_neighbours_Å": {"O114": "H115 0.96, Zr111 1.92", "H115": "O114 0.96", "O116": "H118 0.96, Zr111 2.05", "H118": "O116 0.96"}, "bader_charges_e": {"O114": -1.29, "H115": 0.65, "O116": -1.31, "H118": 0.63}, "gap_eV": {"r²SCAN+rVV10": 6.42, "HSE06-D3(BJ)": 7.47}, "band_edges_from_the_vacuum_eV": {"r²SCAN+rVV10": {"highest_filled": -7.68, "lowest_empty": -1.26}, "HSE06-D3(BJ)": {"highest_filled": -8.6, "lowest_empty": -1.13}}, "dipole_e_Å": 0.38}, {"state": "the arriving gas", "is": "a molecule of SiCl₄", "lengths_Å": {"Si119–Cl121": 2.02}, "bonded_neighbours_Å": {"Si119": "Cl121 2.02, Cl123 2.02, Cl122 2.02, Cl120 2.02", "Cl121": "Si119 2.02"}, "bader_charges_e": {"Si119": 2.91, "Cl121": -0.73}, "homo_lumo_gap_eV": {"r²SCAN+rVV10": 7.12, "HSE06-D3(BJ)": 7.92}}, {"state": "the adsorbed complex", "is": "a minimum off the path, the lowest that was found with the gas whole, which may lie at another site", "energy_eV": -0.55, "lengths_Å": {"Si119–Cl121": 2.04, "Cl121–H118": 2.68, "Cl120–O99": 3.19}, "stiff_vibrations_per_cm": [3769, 3925], "bonded_neighbours_Å": {"O99": "H102 0.97, Si75 1.62", "H118": "O116 0.96", "Si119": "Cl120 2.02, Cl122 2.02, Cl123 2.02, Cl121 2.04", "Cl120": "Si119 2.02", "Cl121": "Si119 2.04"}, "bader_charges_e": {"O99": -1.49, "H118": 0.65, "Si119": 2.89, "Cl120": -0.71, "Cl121": -0.73, "sum over the atoms from the gas": 0.01}, "gap_eV": {"r²SCAN+rVV10": 6.34, "HSE06-D3(BJ)": 7.36}, "dipole_e_Å": 0.31}, {"state": "the path's start", "is": "a minimum", "energy_eV": -0.29, "lengths_Å": {"H115–Cl121": 3.88, "Si119–O116": 3.37, "H118–O114": 3.91, "O114–H115": 0.96, "Si119–Cl121": 2.04, "O116–H118": 0.97}, "other_bonds_since_the_reactants": "Zr111–Cl121 formed"}, {"state": "saddle 1", "is": "a saddle", "energy_eV": -0.2, "lengths_Å": {"H115–Cl121": 3.88, "Si119–O116": 2.55, "H118–O114": 3.89, "O114–H115": 0.95, "Si119–Cl121": 2.07, "O116–H118": 0.97}, "angles_deg": {"O114–H115–Cl121": 51, "Si119–Cl121–H115": 107, "Cl121–Si119–O116": 76, "H118–O116–Si119": 111, "H115–O114–H118": 118, "O116–H118–O114": 32}, "stiff_vibrations_per_cm": [3649, 3919], "bonded_neighbours_Å": {"O114": "H115 0.95, Zr111 1.92", "H115": "O114 0.95", "O116": "H118 0.97, Zr111 2.02", "H118": "O116 0.97", "Si119": "Cl120 2.02, Cl123 2.05, Cl122 2.05, Cl121 2.07", "Cl121": "Si119 2.07, Zr111 2.95"}, "bader_charges_e": {"O114": -1.28, "H115": 0.66, "O116": -1.31, "H118": 0.64, "Si119": 2.88, "Cl121": -0.72}, "gap_eV": {"r²SCAN+rVV10": 5.5, "HSE06-D3(BJ)": 6.58}, "dipole_e_Å": -0.07, "other_bonds_since_the_reactants": "Zr111–Cl121 formed"}, {"state": "intermediate 1", "is": "a minimum", "energy_eV": -1.53, "lengths_Å": {"H115–Cl121": 3.74, "Si119–O116": 1.65, "H118–O114": 3.97, "O114–H115": 0.96, "Si119–Cl121": 3.89, "O116–H118": 1.0}, "stiff_vibrations_per_cm": [3160, 3914], "bonded_neighbours_Å": {"O114": "H115 0.96, Zr111 1.90", "H115": "O114 0.96", "H118": "O116 1.00", "Si119": "O116 1.65, Cl122 2.01, Cl123 2.02, Cl120 2.02", "Cl121": "Zr111 2.50"}, "bader_charges_e": {"O114": -1.27, "H115": 0.67, "O116": -1.49, "H118": 0.69, "Si119": 2.99, "Cl121": -0.72}, "gap_eV": {"r²SCAN+rVV10": 5.58, "HSE06-D3(BJ)": 6.61}, "dipole_e_Å": -0.1, "other_bonds_since_the_reactants": "Zr111–Cl121 formed"}, {"state": "intermediate 2", "is": "a minimum", "energy_eV": -1.12, "lengths_Å": {"H115–Cl121": 3.6, "Si119–O116": 1.64, "H118–O114": 1.8, "O114–H115": 0.96, "Si119–Cl121": 4.02, "O116–H118": 0.99}, "other_bonds_since_the_reactants": "Zr111–Cl121 formed, and Zr111–O116 parted"}, {"state": "saddle 2", "is": "a saddle", "energy_eV": -0.99, "lengths_Å": {"H115–Cl121": 3.45, "Si119–O116": 1.61, "H118–O114": 1.26, "O114–H115": 0.96, "Si119–Cl121": 3.98, "O116–H118": 1.17}, "angles_deg": {"O114–H115–Cl121": 78, "Si119–Cl121–H115": 64, "Cl121–Si119–O116": 53, "H118–O116–Si119": 115, "H115–O114–H118": 115, "O116–H118–O114": 146}, "imaginary_wavenumber_per_cm": 658, "stiff_vibrations_per_cm": [1768, 3840], "bonded_neighbours_Å": {"O114": "H115 0.96, Zr111 2.09", "H115": "O114 0.96", "H118": "O116 1.17, Zr111 2.24", "Si119": "O116 1.61, Cl120 2.03, Cl123 2.03, Cl122 2.04", "Cl121": "Zr111 2.47"}, "bader_charges_e": {"O114": -1.3, "H115": 0.68, "O116": -1.49, "H118": 0.64, "Si119": 2.99, "Cl121": -0.71}, "gap_eV": {"r²SCAN+rVV10": 5.2, "HSE06-D3(BJ)": 6.24}, "dipole_e_Å": -0.08, "other_bonds_since_the_reactants": "Zr111–Cl121 formed"}, {"state": "intermediate 3", "is": "a minimum", "energy_eV": -1.7, "lengths_Å": {"H115–Cl121": 3.67, "Si119–O116": 1.58, "H118–O114": 0.98, "O114–H115": 0.96, "Si119–Cl121": 3.96, "O116–H118": 2.58}, "stiff_vibrations_per_cm": [1589, 3505, 3814], "bonded_neighbours_Å": {"H115": "O114 0.96", "O116": "Si119 1.58, Zr111 2.02", "H118": "O114 0.98", "Si119": "O116 1.58, Cl120 2.02, Cl123 2.03, Cl122 2.08", "Cl121": "Zr111 2.51"}, "bader_charges_e": {"O114": -1.32, "H115": 0.67, "O116": -1.47, "H118": 0.69, "Si119": 2.99, "Cl121": -0.72}, "gap_eV": {"r²SCAN+rVV10": 5.03, "HSE06-D3(BJ)": 6.07}, "dipole_e_Å": 0.1, "other_bonds_since_the_reactants": "Zr111–Cl121 formed"}, {"state": "intermediate 4", "is": "a minimum", "energy_eV": -1.65, "lengths_Å": {"H115–Cl121": 2.81, "Si119–O116": 1.59, "H118–O114": 0.97, "O114–H115": 0.97, "Si119–Cl121": 3.72, "O116–H118": 3.23}, "other_bonds_since_the_reactants": "Zr111–Cl121 formed"}, {"state": "saddle 3", "is": "a saddle", "energy_eV": -0.95, "lengths_Å": {"H115–Cl121": 1.29, "Si119–O116": 1.58, "H118–O114": 0.96, "O114–H115": 2.61, "Si119–Cl121": 3.86, "O116–H118": 3.15}, "angles_deg": {"O114–H115–Cl121": 111, "Si119–Cl121–H115": 63, "Cl121–Si119–O116": 55, "H118–O116–Si119": 95, "H115–O114–H118": 96, "O116–H118–O114": 67}, "stiff_vibrations_per_cm": [2861, 3850], "bonded_neighbours_Å": {"O114": "H118 0.96, Zr111 1.94", "H115": "Cl121 1.29", "O116": "Si119 1.58, Zr111 2.03", "H118": "O114 0.96", "Si119": "O116 1.58, Cl120 2.03, Cl123 2.04, Cl122 2.06", "Cl121": "H115 1.29, Zr111 3.06"}, "bader_charges_e": {"O114": -1.29, "H115": 0.36, "O116": -1.49, "H118": 0.66, "Si119": 3.0, "Cl121": -0.34}, "gap_eV": {"r²SCAN+rVV10": 6.26, "HSE06-D3(BJ)": 7.31}, "dipole_e_Å": 0.09, "other_bonds_since_the_reactants": "Zr111–Cl121 formed"}, {"state": "the path's end", "is": "a minimum", "energy_eV": -0.96, "lengths_Å": {"H115–Cl121": 1.3, "Si119–O116": 1.58, "H118–O114": 0.96, "O114–H115": 3.05, "Si119–Cl121": 3.79, "O116–H118": 3.32}, "stiff_vibrations_per_cm": [2722, 3887], "bonded_neighbours_Å": {"O114": "H118 0.96, Zr111 1.92", "H115": "Cl121 1.30", "O116": "Si119 1.58, Zr111 2.04", "H118": "O114 0.96", "Si119": "O116 1.58, Cl120 2.02, Cl123 2.04, Cl122 2.07", "Cl121": "H115 1.30, Zr111 3.04"}, "bader_charges_e": {"O114": -1.28, "H115": 0.36, "O116": -1.49, "H118": 0.66, "Si119": 3.0, "Cl121": -0.36}, "gap_eV": {"r²SCAN+rVV10": 6.32, "HSE06-D3(BJ)": 7.36}, "dipole_e_Å": 0.13, "other_bonds_since_the_reactants": "Zr111–Cl121 formed"}, {"state": "the surface after the step", "is": "a minimum", "lengths_Å": {"Si119–O116": 1.59, "H118–O114": 0.96, "O116–H118": 3.48}, "stiff_vibrations_per_cm": [3910], "bonded_neighbours_Å": {"O114": "H118 0.96, Zr111 1.91", "O116": "Si119 1.59, Zr111 2.02", "H118": "O114 0.96", "Si119": "O116 1.59, Cl120 2.03, Cl123 2.04, Cl122 2.04"}, "bader_charges_e": {"O114": -1.28, "O116": -1.49, "H118": 0.67, "Si119": 3.0}, "gap_eV": {"r²SCAN+rVV10": 6.38, "HSE06-D3(BJ)": 7.28}, "band_edges_from_the_vacuum_eV": {"r²SCAN+rVV10": {"highest_filled": -8.05, "lowest_empty": -1.67}, "HSE06-D3(BJ)": {"highest_filled": -8.77, "lowest_empty": -1.49}}, "dipole_e_Å": -0.11}, {"state": "the leaving gas", "is": "a molecule of HCl", "lengths_Å": {"H115–Cl121": 1.28}, "stiff_vibrations_per_cm": [2973], "bonded_neighbours_Å": {"H115": "Cl121 1.28", "Cl121": "H115 1.28"}, "bader_charges_e": {"H115": 0.29, "Cl121": -0.29}, "homo_lumo_gap_eV": {"r²SCAN+rVV10": 7.79, "HSE06-D3(BJ)": 8.31}}]}, "structures": {"about": "Positions in Å of the reacting groups and the atoms that hold them, with the vacuum along +z. The slab is periodic in its plane, so two bonded atoms may be printed a cell apart. The minima and saddles are r²SCAN+rVV10's."}, "notes_on_the_results": {"doubts": ["Intermediate 2 lies 0.41 eV above intermediate 1. No path up to it was converged, so a higher saddle may lie there.", "Another proposed path, which might be lower, came to nothing in DFT. It reacted in another way first.", "At saddle 3 none of the step's own bonds is clearly forming or breaking: each is either well beyond a bond's length or little changed by the unstable mode, in which H115 moves most. So it's either a very loose saddle or that of another motion on the way, such as a group's turning. Values that rest on it are this path's, and a better path may lie lower.", "The barrier counts from a well 1.16 eV below the whole adsorbed gas, in which a ligand has passed to the surface (Zr111–Cl121 formed). It isn't that of a direct exchange."]}, "run_times": ["search for the lowest product with the learned potential PET-MAD and D3(BJ), 5 runs (117 to 123 atoms): 517 to 877 s each on 16 vCPUs (AMD EPYC).", "first guesses at the step's saddles with the learned potential PET-MAD and D3(BJ), 6 runs (117 to 123 atoms): 393 to 758 s each on 16 vCPUs (AMD EPYC).", "relaxations with a learned potential, and not DFT, 7 runs (115 to 123 atoms): 25 to 68 s each on one shared H100.", "checks of the proposed structures with the learned potential PET-MAD and D3(BJ), 7 runs (117 to 123 atoms): 30 to 846 s each on 8 vCPUs (AMD EPYC, Intel Xeon).", "r²SCAN+rVV10 relaxation in VASP, with the learned potential PET-MAD choosing the steps, 37 runs (112 to 123 atoms): 310 to 1,135 s each on 32 vCPUs (AMD EPYC, Intel Xeon).", "r²SCAN+rVV10 single point in VASP, after a rough start in RPBE, 54 runs (112 to 123 atoms): 247 to 1,339 s each on 32 vCPUs (AMD EPYC, Intel Xeon).", "r²SCAN+rVV10 relaxation of a molecule in VASP, with the learned potential PET-MAD choosing the steps, 5 runs (2 to 5 atoms): 50 to 318 s each on 8 vCPUs (AMD EPYC, Intel Xeon).", "r²SCAN+rVV10 single point of a molecule in VASP, after a rough start in RPBE, 5 runs (2 to 5 atoms): 84 to 165 s each on 8 vCPUs (AMD EPYC, Intel Xeon).", "search for the step's paths with the learned potential PET-MAD and D3(BJ), 2 runs (123 atoms): 8,560 to 12,537 s each on 16 vCPUs (AMD EPYC).", "searches for saddles and their ends with a learned potential, and not DFT, 6 runs (123 atoms): 22 to 492 s each on one shared H100.", "turning groups about their bonds, with no energies, 2 runs: 2 to 3 s each on 4 vCPUs (AMD EPYC, Intel Xeon).", "r²SCAN+rVV10 search for saddles and their ends in VASP, with the learned potential PET-MAD choosing the steps, 3 runs (123 atoms): 3,702 to 30,423 s each on 32 vCPUs (AMD EPYC, Intel Xeon).", "relaxations with the learned potential PET-MAD and D3(BJ), 2 runs (121 atoms): 73 to 301 s each on 16 vCPUs (AMD EPYC).", "rev-vdW-DF2 single point in VASP, after a rough start in RPBE, 16 runs (118 to 123 atoms): 246 to 846 s each on 16 vCPUs (AMD EPYC, Intel Xeon).", "RPBE single point in VASP, after a rough start in RPBE, 16 runs (118 to 123 atoms): 193 to 599 s each on 16 vCPUs (AMD EPYC, Intel Xeon).", "HSE06-D3(BJ) single point in VASP, after a rough start in RPBE, 16 runs (118 to 123 atoms): 361 to 2,266 s each on 32 vCPUs (AMD EPYC, Intel Xeon).", "rev-vdW-DF2 single point of a molecule in VASP, after a rough start in RPBE, 3 runs (2 to 5 atoms): 32 to 49 s each on 8 vCPUs (AMD EPYC, Intel Xeon).", "RPBE single point of a molecule in VASP, after a rough start in RPBE, 3 runs (2 to 5 atoms): 13 to 23 s each on 8 vCPUs (AMD EPYC, Intel Xeon).", "HSE06-D3(BJ) single point of a molecule in VASP, after a rough start in RPBE, 3 runs (2 to 5 atoms): 19 to 42 s each on 8 vCPUs (AMD EPYC, Intel Xeon).", "r²SCAN+rVV10 force constants by finite differences in VASP, 17 runs (118 to 123 atoms): 2,336 to 10,014 s each on 32 vCPUs (AMD EPYC, Intel Xeon).", "r²SCAN+rVV10 force constants by finite differences in VASP, 3 runs (2 to 5 atoms): 196 to 1,068 s each on 8 vCPUs (AMD EPYC, Intel Xeon)."]}